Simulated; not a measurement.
{"subject": "Segregation of W to the coincidence interface of Ir(111) with Si-terminated 3C-SiC(111)", "series": ["Guests at the coincidence interface of Ir(111) with Si-terminated 3C-SiC(111), in which the guest changes", "W at the interfaces of Ir (fcc), in which the other material or the faces that meet changes"], "method": "Plane-wave PAW r²SCAN, at a cutoff of 570 eV, with no spin–orbit coupling, zero-point energy or entropy. The periodic cell has 144 sites and one guest for every 0.77 nm² of the interface, 9.4 Å from its images. Its size is fixed, and its second interface, whose atoms are held, is 13.2 Å away across the Ir. The learned potential PET-MAD proposed forms at the interface from 19 starts. r²SCAN relaxed 4 of those forms, mostly the likeliest to be lowest. The perfect crystal, in a cell of 108 sites, was searched likewise. The starts had the guest both on sites and in holes, and an atom that it replaces goes to the perfect crystal. A guest beside a vacancy wasn't tried, and a large one may lie lower there. Nor was it tried on the sites of the SiC or inside that, where it may lie lower. Relaxations ran to 0.015 eV/Å, looser than the program's default, on 6 k-points with a Gaussian smearing of 0.25 eV. Each energy is a single point on 31 k-points, at a smearing of 0.15 eV, with a search for lower electronic states, extrapolated to no smearing. In those the program solves a few k-points and interpolates to the rest, which isn't its default, and the search's trials take a coarser mesh. The other cells' meshes are about as dense. The other methods are such single points on r²SCAN's lowest structures, scaled to their own volume of Ir: PBEsol (390 eV, lengths × 0.9959) and RPBE (390 eV, lengths × 1.011). Neighbours are an element's atoms up to 1.25 times as far as its nearest. A segregation energy is a form's energy less that of the guest's lowest form in the perfect crystal, so a negative one means that the interface binds it. Whether the guest would dissolve or precipitate isn't tested.", "known_errors": "In our tests on 6 cases at interfaces, twice the area moved the lowest segregation energy by 0.04 eV on average (8% of the mean size, and at most 0.11 eV), and the change in the work of separation by 0.07 eV on average (8% of the mean size, and at most 0.18 eV). Harder searches on other potentials found a form over 0.05 eV lower, in the bulk or at the interface, in none of 20 random cases, and on the faces in 4 of 20. None of those tests had a compound wire or SiO2. ", "lab_check": "Too few measurements could be compared to pass or fail our segregation energies at interfaces. Against the only one, a loosely measured enthalpy at Al's interface with Al₂O₃, r²SCAN bound the guest too weakly, by 57% of the measured size.", "clean_interface": {"method": "r²SCAN", "surface_cells_of_wire_and_partner": [4, 3], "angle_between_their_shortest_lattice_vectors_deg": 30.0, "wire_strain_percent": 0, "partner_principal_strains_percent": [1.9, 1.9], "wire_thickness_A": 13.2, "partner_thickness_A": 10.3, "wire_atoms_in_a_full_layer": 12, "wire_atoms_added_at_the_interface": 0, "wires_outer_layers": [{"atoms": 12, "spacing_from_the_partners_first_layer_A": 2.29}], "pairs_across_the_interface": {"Ir-C": {"shortest_A": 2.82}, "Ir-Si": {"shortest_A": 2.41, "within_3.02_A": {"pairs_per_nm2": 23.4, "mean_A": 2.69}}}, "work_of_separation_J_m2": 4.42, "work_of_parting_one_layer_within_the_wire_J_m2": 4.22, "found_by": "learned potentials' searches over translations and the number of the wire's atoms, with the lowest forms relaxed in r²SCAN. The orientation and termination were chosen, and the interface was kept sharp."}, "in_the_perfect_crystal": [{"form": "in place of Ir", "r²SCAN": {"site_without_the_guest": {"neighbours": "12 Ir at a mean 2.72 Å", "Voronoi_volume_A3": 14.2}, "guest_to_neighbours_A": {"Ir": [2.7, 2.7, 2.7, 2.7, 2.7, 2.7, 2.7, 2.7, 2.7, 2.7, 2.7, 2.7]}, "guest_Voronoi_volume_A3": 14.0, "largest_move_of_the_host_A": 0.03, "guest_Bader_charge_e": 1.37, "guest_Hirshfeld_moment_muB": 0.0}, "PBEsol": {"guest_Hirshfeld_moment_muB": 0.0}, "RPBE": {"guest_Hirshfeld_moment_muB": 0.0}}], "at_the_interface": [{"form": "in place of Ir, 3.4 Å from the plane (the tightest site)", "such_places_per_nm2": 11.72, "r²SCAN": {"site_without_the_guest": {"neighbours": "12 Ir at a mean 2.71 Å", "Voronoi_volume_A3": 14.2}, "guest_to_neighbours_A": {"Ir": [2.64, 2.66, 2.68, 2.69, 2.7, 2.71, 2.71, 2.72, 2.72, 2.73, 2.73, 2.75]}, "guest_Voronoi_volume_A3": 14.0, "largest_move_of_the_host_A": 0.03, "guest_Bader_charge_e": 1.38, "guest_Hirshfeld_moment_muB": 0.0, "segregation_energy_eV": -0.06}, "PBEsol": {"guest_Hirshfeld_moment_muB": 0.0}, "RPBE": {"guest_Hirshfeld_moment_muB": 0.0}}, {"form": "in place of Ir, 3.4 Å from the plane", "such_places_per_nm2": 3.91, "r²SCAN": {"site_without_the_guest": {"neighbours": "12 Ir at a mean 2.72 Å", "Voronoi_volume_A3": 14.2}, "guest_to_neighbours_A": {"Ir": [2.68, 2.68, 2.68, 2.69, 2.69, 2.69, 2.71, 2.71, 2.71, 2.75, 2.75, 2.76]}, "guest_Voronoi_volume_A3": 14.1, "largest_move_of_the_host_A": 0.03, "guest_Bader_charge_e": 1.36, "guest_Hirshfeld_moment_muB": 0.0, "segregation_energy_eV": 0.16}}, {"form": "in place of Ir, 1.1 Å from the plane (the roomiest site)", "such_places_per_nm2": 3.91, "r²SCAN": {"site_without_the_guest": {"neighbours": "9 Ir at a mean 2.71 Å, 1 C at a mean 2.82 Å and 3 Si at a mean 2.97 Å", "Voronoi_volume_A3": 14.8}, "guest_to_neighbours_A": {"Ir": [2.66, 2.66, 2.66, 2.69, 2.69, 2.69, 2.77, 2.78, 2.78], "C": [2.7], "Si": [2.95, 2.96, 2.96]}, "guest_Voronoi_volume_A3": 14.6, "largest_move_of_the_host_A": 0.07, "guest_Bader_charge_e": 1.29, "guest_Hirshfeld_moment_muB": 0.0, "segregation_energy_eV": 0.19}}, {"form": "in place of Ir, 1.1 Å from the plane", "such_places_per_nm2": 11.72, "r²SCAN": {"site_without_the_guest": {"neighbours": "1 Si at a mean 2.41 Å and 9 Ir at a mean 2.72 Å", "Voronoi_volume_A3": 14.8}, "guest_to_neighbours_A": {"Si": [2.59], "Ir": [2.61, 2.64, 2.65, 2.67, 2.69, 2.69, 2.73, 2.75, 2.75], "C": [3.45, 3.45, 3.96, 4.05]}, "guest_Voronoi_volume_A3": 14.8, "largest_move_of_the_host_A": 0.11, "guest_Bader_charge_e": 1.12, "guest_Hirshfeld_moment_muB": 0.0, "segregation_energy_eV": 1.38}}], "lowest_form": {"segregation_energy_eV": {"r²SCAN": -0.06, "PBEsol": -0.07, "RPBE": -0.06}, "agreement": "The methods agree on the sign. In r²SCAN, PBEsol and RPBE the interface binds the guest. They span 0.01 eV, or 14% of the largest."}, "cohesion": {"method": "The cell is parted between its two materials by 13 Å of vacuum, with a dipole correction, and relaxed. The change in the work of separation is the guest's energy on the faces less that in its lowest form at the interface (Rice and Wang's measure), so a positive one strengthens it and a negative one embrittles it. This is ideal brittle parting, with no plasticity, and it matters only as far as the guest gathers there. r²SCAN relaxed 2 of the potential's forms on the faces. The two materials stay joined at the cell's second interface.", "lab_check": "This sort missed its lab check, of the sign of a guest's effect on adhesion. With the guest in the lowest form that counted on either face, r²SCAN (in some cases r²SCAN+rVV10) had the right sign in 12 of 13 cases where it lowers a measured adhesion, and in 6 of 11 where it raises one (3 of 11 before we found values on oxides' faces unsound, and stopped counting them). With the guest kept on the wire's face those were 9 of 13 and 9 of 11. Most of the measurements are loose, and a bare face can be far more reactive than a real one.", "doubts": ["Some of these results are doubtful; see the notes after them."], "with_the_guest_on_the_face_of_the_wire": {"form": "in place of Ir, 2.1 Å beneath the outermost plane of the face of Ir", "r²SCAN": {"site_without_the_guest": {"neighbours": "12 Ir at a mean 2.71 Å", "Voronoi_volume_A3": 14.0}, "guest_to_neighbours_A": {"Ir": [2.62, 2.62, 2.63, 2.69, 2.69, 2.69, 2.69, 2.7, 2.7, 2.75, 2.76, 2.76]}, "guest_Voronoi_volume_A3": 13.8, "largest_move_of_the_host_A": 0.03, "guest_Bader_charge_e": 1.43, "guest_Hirshfeld_moment_muB": 0.0, "change_in_work_function_eV": -0.07, "segregation_energy_eV": -0.37}, "PBEsol": {"guest_Hirshfeld_moment_muB": 0.0}, "RPBE": {"guest_Hirshfeld_moment_muB": 0.0}, "change_in_work_of_separation_eV_per_guest": {"r²SCAN": -0.32, "PBEsol": -0.26, "RPBE": -0.28}, "at_this_coverage": {"r²SCAN": {"J_m2": -0.07, "percent_of_the_clean_work": -1.5}}, "agreement": "The methods agree on the sign. In r²SCAN, PBEsol and RPBE it lowers the work of separation of the interface. They span 0.06 eV, or 19% of the largest."}, "with_the_guest_on_the_face_of_the_other_material": {"form": "added, 1.7 Å beyond the outermost plane of the face of SiC", "r²SCAN": {"guest_to_neighbours_A": {"C": [2.38], "Si": [2.46, 2.47, 2.47]}, "largest_move_of_the_host_A": 0.1, "guest_Bader_charge_e": 0.17, "guest_Hirshfeld_moment_muB": 2.47, "change_in_work_function_eV": -0.51, "segregation_energy_eV": 3.72}, "PBEsol": {"guest_Hirshfeld_moment_muB": 2.01}, "RPBE": {"guest_Hirshfeld_moment_muB": 2.39}, "change_in_work_of_separation_eV_per_guest": {"r²SCAN": 3.78, "PBEsol": 3.8, "RPBE": 3.5}, "at_this_coverage": {"r²SCAN": {"J_m2": 0.79, "percent_of_the_clean_work": 17.8}}, "agreement": "The methods agree on the sign. In r²SCAN, PBEsol and RPBE it raises the work of this parting, which isn't the easiest. They span 0.30 eV, or 8% of the largest."}, "notes_on_the_results": {"doubts": ["In r²SCAN, PBEsol and RPBE, on the faces, the cell without the guest is magnetic, and the guest can change its moments.", "The clean Ir parts more easily within itself, so this isn't where the joint would break, and its own atoms may also gain by staying on the other face."]}}, "structure": {"about": "The lowest form at the interface, relaxed in r²SCAN, in Å, from the guest outwards. The interface is normal to z.", "cell": [[8.156, 4.709, 0.0], [-8.156, 4.709, 0.0], [0.0, 0.0, 23.485]], "atoms": "W 0.00 0.00 0.00; Ir 0.02 1.53 2.15; Ir -1.33 -0.77 2.17; Ir -1.33 2.32 -0.05; Ir -2.69 -0.01 -0.06; Ir 1.36 2.33 -0.06; Ir -1.34 -2.35 -0.05; Ir 2.71 -0.01 -0.07; Ir 1.37 -2.35 -0.05; Ir 1.43 -0.85 2.16; Ir -1.33 0.77 -2.25; Ir 0.02 -1.57 -2.24; Ir 1.36 0.76 -2.26; Ir 2.68 1.55 2.17; Ir -0.04 -3.15 2.17; Ir -2.75 1.55 2.17; Ir -2.70 -1.58 -2.27; Ir 0.03 3.13 -2.28; Ir 2.75 -1.58 -2.27; Si -0.92 -0.06 4.45; Ir -1.31 3.87 2.17; Ir -4.05 -0.85 2.16; Ir -4.07 2.34 -0.05; Ir -2.70 3.12 -2.23; Ir 0.01 4.70 -0.06; Ir 4.10 2.33 -0.05; Ir 2.74 3.13 -2.24; Ir 4.12 -0.76 2.16; Ir -4.07 0.76 -2.28; Ir 0.01 1.55 -4.46; Ir 4.09 0.78 -2.28; Ir -1.35 -0.80 -4.49; Ir 1.37 -0.80 -4.50; Si 1.78 -1.52 4.46; Si 1.90 1.56 4.45; C 0.02 1.57 4.98; C 0.01 -1.58 5.16; Ir -5.42 0.00 -0.05; Ir 5.45 0.00 -0.05; Ir -2.71 1.56 -4.52; Ir 2.74 1.56 -4.52; Si -0.82 -3.15 4.45; Ir 0.02 -3.17 -4.52; Si -0.93 3.21 4.45; C -2.70 -0.01 5.16; C 2.73 -0.01 5.16; Si -3.53 1.56 4.45; Si -3.65 -1.51 4.45; Ir -5.42 1.55 2.16; Ir 5.45 1.54 2.15; Ir -1.35 3.91 -4.50; Ir -4.06 -0.79 -4.50; Ir 1.37 3.91 -4.50; Ir 4.09 -0.80 -4.50; Si 4.50 -0.08 4.45; C -2.71 3.13 5.15; C 2.73 3.13 5.15; Ir 0.01 0.00 -6.69; Si 0.02 1.56 6.95; Ir -6.76 -0.75 2.16; Si 0.01 -1.58 7.01; Ir -5.43 1.56 -4.47; Ir -6.79 0.78 -2.28; Ir -1.33 2.34 -6.69; Ir 1.37 2.33 -6.69; Ir 5.45 1.56 -4.47; Ir 6.81 0.76 -2.28; Ir -1.35 -2.37 -6.70; Ir 1.38 -2.37 -6.69; Ir -2.71 -0.01 -6.76; Ir 2.73 -0.01 -6.76; Si -2.70 -0.01 7.01; C -5.42 1.56 4.97; Si 2.73 -0.01 7.02; C 5.45 1.56 4.97; C 0.91 0.00 7.61; Si -6.37 -0.08 4.45; C -1.79 1.56 7.61; C -1.80 -1.59 7.61; Si -2.70 3.13 7.01; Si 2.73 3.13 7.01; Ir -4.07 2.33 -6.70; Ir 4.10 2.34 -6.69; Ir 0.01 4.70 -6.76; C 0.92 3.12 7.61; C 0.93 -3.15 7.61; Si 0.01 4.70 7.02; C 3.65 1.56 7.61; C 3.64 -1.59 7.61; Ir -5.43 0.00 -6.69; Ir 5.44 0.00 -6.69; C -4.52 0.00 7.61; Si -5.42 1.56 6.96; Si 5.45 1.56 6.95; Ir 0.01 -1.58 -8.87; Ir -1.35 0.75 -8.91; Ir 1.39 0.78 -8.91; Ir -2.72 -1.57 -8.91; Ir 2.72 -1.57 -8.91; Ir 0.00 3.14 -8.91; Si 0.92 -0.01 9.50; C -8.14 -0.01 5.16; Ir -2.70 3.13 -8.87; Si -1.79 1.56 9.50; Ir 2.73 3.13 -8.87; Si -1.80 -1.59 9.50; Ir -4.04 0.78 -8.91; Ir -1.33 -3.93 -8.91; Ir 4.09 0.75 -8.91; C 6.35 0.00 7.61; Si 0.92 3.12 9.50; Si 0.93 -3.15 9.50; C -0.90 0.00 10.11; Si 3.65 1.56 9.50; Si 3.64 -1.59 9.50; C 1.82 1.55 10.11; C 1.84 -1.58 10.11; Si -4.52 -0.01 9.50; C -0.88 3.13 10.11; C -0.90 -3.16 10.11; C -3.61 1.55 10.11; C -3.60 -1.58 10.11; C 0.01 1.56 -10.84; C 0.01 -1.58 -10.96; C 4.54 0.00 10.11; C -2.70 -0.01 -10.87; C 2.73 -0.01 -10.87; Ir -6.79 0.75 -8.91; Si 6.35 -0.01 9.50; Si -0.88 -0.02 -11.47; C -2.70 3.13 -10.96; C 2.73 3.13 -10.96; Si 1.81 -1.58 -11.47; Si 1.83 1.57 -11.47; C 0.01 4.70 -10.87; Si -0.91 3.13 -11.47; Si -0.89 -3.14 -11.47; C -6.33 0.00 10.11; Si -3.60 1.57 -11.47; Si -3.62 -1.58 -11.47; C -5.42 1.56 -10.84; C 5.45 1.56 -10.84; Si 4.55 -0.03 -11.47; Si -6.32 -0.03 -11.47"}, "run_times": ["relaxations with the learned potential PET-MAD, which propose the guest's sites, 3 runs (108 to 144 atoms): 209 to 272 s each on 16 vCPUs (AMD EPYC).", "r²SCAN relaxation, 10 runs (108 to 144 atoms): 135 to 548 s each on 8 vCPUs (AMD EPYC, AMD EPYC 9755, Intel Xeon).", "r²SCAN single point, with a search for lower electronic states, in the DFT code, 5 runs (108 to 144 atoms): 302 to 2,262 s each on 16 vCPUs (AMD EPYC, Intel Xeon).", "r²SCAN single point, with a search for lower electronic states, in the DFT code (108 atoms): 51 s on one H100.", "PBEsol stresses of the perfect crystal, for its lattice, in the DFT code (1 atoms): 5 s on 16 vCPUs (AMD EPYC).", "PBEsol single point, with a search for lower electronic states, in the DFT code, 4 runs (108 to 145 atoms): 169 to 1,576 s each on 16 vCPUs (AMD EPYC, Intel Xeon).", "PBEsol single point, with a search for lower electronic states, in the DFT code, 3 runs (108 to 144 atoms): 19 to 70 s each on one H200.", "RPBE stresses of the perfect crystal, for its lattice, in the DFT code (1 atoms): 5 s on 16 vCPUs (AMD EPYC).", "RPBE single point, with a search for lower electronic states, in the DFT code, 4 runs (108 to 145 atoms): 185 to 1,490 s each on 16 vCPUs (AMD EPYC, Intel Xeon).", "RPBE single point, with a search for lower electronic states, in the DFT code, 3 runs (108 to 144 atoms): 21 to 59 s each on one H200.", "r²SCAN single point, with a search for lower electronic states, in the DFT code, 2 runs (144 atoms): 50 to 105 s each on one H200.", "r²SCAN relaxation, 4 runs (144 to 145 atoms): 867 to 1,241 s each on 16 vCPUs (AMD EPYC).", "r²SCAN single point, with a search for lower electronic states, in the DFT code, 2 runs (144 to 145 atoms): 2,204 to 3,054 s each on 32 vCPUs (AMD EPYC, Intel Xeon)."]}